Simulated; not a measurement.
{"material": "amorphous SiO₂/largely crystalline HfO₂ with an oxide layer of 50% Nd and 50% Sc, at 3.6×10¹⁴ cations/cm²", "family": "thinner and thicker dipole layers between amorphous silica and largely crystalline hafnia", "design": {"dopant": "Sc", "codopant": "Nd", "share": 50, "cations": 4}, "added_cations_1e14_per_cm2": {"Nd": 1.81, "Sc": 1.81}, "method": "Learned potentials made this structure. NEP89 quenched the two films, and PET-MAD relaxed them, and then, with every mass set to 25 u, melted the middle of the stack at 5000 K, held it at 3200 K for 4.5 ps, cooled it to 1400 K in 9 ps and then to 100 K, and relaxed it. r²SCAN in our DFT code at 500 eV (PAW, Γ point, dipole correction) then relaxed it for up to 12 steps, towards 0.12 eV/Å. Atoms tagged 0 stayed where the potentials put them, and those tagged 2 moved as one body. The undoped stacks' and crystalline oxides' values were calculated beforehand in our DFT code, with the same PAW files. A threshold shift is the vacuum step of a blank, which is the same stack with a layer of HfO₂, less this stack's. The learned potential is poor for open 4f shells, so it melted La in place of Nd, and only the DFT relaxation tells the two apart. There Nd is trivalent, with its 4f electrons held in the core, so their levels are left out of the gap. The blank's layer has as many cations as this one. What HSE06 adds to the blank is taken from a blank with eight. No cell was tested for whether bonds still join the silica to the hafnia.", "check_against_measurements": "At this dose the method failed its check. With La, Al and Y, mean shifts from the blank were 0.165 V off, where predicting no shift gives 0.166, though the three came out in the measured order. From the stack with no layer, which wasn't the check's zero, they were 0.05 V off. The measured values were interpolated or scaled from other doses, and the other elements and quantities are unchecked at this one. No measured shift was compared for Nd. Measured with Sc alone, in other stacks: −0.05 V for a whole film of its oxide, with fixed charge taken out (Adachi et al., ECS Transactions 11(4), 157, 2007).", "limits": "There is no silicon channel, gate metal or fixed charge, and the layer was put at the interface by hand. The potentials have no explicit long-range electrostatics. PET-MAD's energies favour large dipoles more than r²SCAN's do, so it probably exaggerates differences between layers. The slab's free faces can set its gap. The melt's height is fixed by an assumed volume for each oxide, which the added thickness mostly repeats.", "note": "This is one small glass. Its step scatters from glass to glass by 0.6 to 1.2 V, depending on the layer, so only the mean of many is a prediction. A state's shares are as our DFT code divides it among the atoms, and another division would give other shares.", "caution": "Some of these results are doubtful; see the notes after them.", "zero_of_the_shifts": "The blank only adds HfO₂ to HfO₂, which should shift nothing, yet its vacuum step lies 0.21 ± 0.05 V from that of the stack with no layer, for an unknown cause. So the zero of these shifts is unsure by about that much, and those from the blank were mostly more negative than the measured ones.", "threshold_shift_of_all_cells_V": {"mean": -0.239, "standard_error": 0.07, "cells": 127, "mean_from_the_stack_with_no_layer": -0.028}, "r2SCAN": {"vacuum_step_hafnia_less_silica_eV": -2.272, "slab_gap_eV": 3.182, "highest_filled_state_shares": {"Si": 0.02, "O": 0.95, "Hf": 0.02, "Sc": 0.0, "Nd": 0.01}, "lowest_empty_state_shares": {"Si": 0.01, "O": 0.39, "Hf": 0.6, "Sc": 0.0, "Nd": 0.0}, "threshold_shift_V": 0.579, "largest_force_left_eV_per_angstrom": 0.099, "dopants": {"Nd": {"effective_coordination_number": 4.12, "oxygen_bond_angstrom": 2.292, "share_of_its_oxygens_on_Si": 1.0, "share_of_its_oxygens_on_Hf": 0.33}, "Sc": {"effective_coordination_number": 6.5, "oxygen_bond_angstrom": 2.177, "share_of_its_oxygens_on_Si": 0.43, "share_of_its_oxygens_on_Hf": 1.0}}, "Si_O_Si_bridges": 34, "oxygens_on_one_Si": 29, "O_O_bonds": 0}, "structure_from_the_learned_potentials": {"cell_angstrom": [10.5, 10.5, 28.0], "elements": "Si Si O O O Si O Si Si O O Si O O Si O O O O O O Si O O Si Si Si Si O O O Si O O O O Si O Si O O O O O Si O O O Si O O Si O Si O O Si O O O Si O Si O O O O O Si O Si O Hf O Hf O O O O O O O O O Hf Hf Hf Hf O O O O O O O Hf Hf Hf O O O O O Hf Hf O O O O Hf O Hf O O O Hf O Hf Hf O Hf O O Hf O O O O Hf Hf Hf O Hf O O O O O Hf O Hf O O O Sc O O Nd O O Sc O Nd O", "tags": "1101001110111000010010110100001001100010000000110111110001011111001110111111111111212121212221121122212222212222121221221212122121211121211112221111111111", "positions_angstrom": [[9.264, 6.531, 12.186], [5.776, 7.568, 9.612], [6.332, 1.3, 5.295], [0.431, 6.611, 12.114], [5.314, 8.679, 8.502], [4.929, 1.329, 6.148], [3.563, 1.667, 11.98], [8.036, 3.947, 10.688], [2.962, 0.366, 16.153], [9.841, 3.925, 7.022], [5.151, 6.335, 15.103], [7.596, 8.896, 15.706], [0.495, 4.341, 11.278], [1.359, 10.039, 5.541], [8.41, 9.022, 7.489], [3.289, 8.158, 5.722], [5.456, 6.79, 6.518], [9.09, 2.737, 11.041], [3.045, 9.826, 7.734], [9.927, 9.384, 7.06], [4.59, 6.562, 10.101], [8.284, 3.799, 7.483], [0.884, 1.65, 11.436], [9.073, 1.5, 14.408], [10.483, 0.13, 6.186], [3.471, 6.743, 18.978], [7.74, 1.018, 6.069], [6.879, 6.454, 7.212], [4.402, 2.863, 6.228], [0.426, 1.409, 7.056], [1.392, 0.048, 16.606], [3.821, 6.833, 6.501], [3.861, 0.31, 5.458], [2.948, 9.686, 12.245], [8.924, 6.525, 13.761], [8.003, 7.577, 6.884], [0.567, 2.962, 7.448], [3.082, 6.84, 7.979], [0.213, 2.881, 10.675], [7.867, 2.301, 7.056], [8.279, 9.181, 9.081], [9.19, 0.723, 5.315], [6.716, 6.516, 8.832], [3.444, 5.372, 5.874], [4.472, 10.071, 8.508], [1.948, 3.514, 6.874], [5.332, 4.142, 16.572], [4.238, 10.486, 10.036], [2.856, 9.693, 6.104], [3.929, 9.854, 17.039], [6.631, 3.406, 11.273], [3.473, 5.821, 9.174], [8.465, 5.347, 11.39], [9.237, 2.653, 15.57], [8.104, 3.951, 9.075], [0.556, 2.949, 9.066], [3.469, 4.04, 6.824], [8.963, 7.886, 11.374], [7.447, 10.14, 6.851], [8.12, 10.003, 16.807], [4.807, 4.786, 15.142], [5.6, 0.104, 12.357], [1.649, 5.483, 11.755], [2.788, 6.704, 12.231], [3.98, 4.497, 8.329], [5.157, 0.792, 7.682], [2.466, 5.229, 10.263], [6.502, 8.324, 10.811], [4.185, 0.153, 11.663], [7.414, 4.981, 6.788], [8.02, 8.979, 10.68], [8.258, 10.389, 11.337], [7.938, 6.883, 18.414], [9.812, 4.154, 15.217], [10.105, 10.332, 15.377], [3.033, 8.216, 14.924], [7.854, 7.394, 16.41], [2.644, 5.377, 18.823], [9.325, 8.254, 19.084], [1.028, 6.318, 14.748], [5.121, 2.84, 18.822], [2.228, 2.881, 19.113], [2.41, 9.644, 22.697], [6.62, 8.34, 18.881], [2.408, 2.959, 21.171], [1.859, 1.013, 13.069], [5.907, 8.208, 21.177], [7.815, 10.064, 18.781], [4.158, 6.805, 20.691], [2.416, 7.967, 19.079], [9.409, 9.64, 22.702], [7.657, 9.327, 20.884], [2.407, 1.583, 22.644], [9.861, 0.158, 18.746], [10.117, 1.72, 16.585], [4.16, 0.294, 22.269], [2.013, 8.112, 13.305], [9.789, 6.651, 15.571], [2.408, 6.834, 22.646], [0.658, 9.327, 20.881], [0.661, 6.806, 20.69], [9.836, 3.159, 18.999], [0.658, 4.077, 20.878], [5.908, 2.96, 21.171], [7.659, 0.293, 22.27], [2.406, 4.392, 22.698], [7.656, 6.807, 20.691], [2.163, 0.18, 18.967], [4.157, 1.556, 20.687], [7.658, 5.543, 22.27], [0.66, 1.555, 20.686], [9.408, 2.959, 21.171], [0.749, 9.87, 13.776], [5.909, 4.388, 22.7], [6.097, 0.473, 18.642], [4.158, 5.543, 22.272], [7.659, 1.555, 20.687], [4.131, 0.841, 18.69], [0.659, 5.543, 22.269], [9.409, 6.83, 22.644], [0.72, 1.59, 18.367], [4.158, 4.078, 20.883], [3.205, 0.556, 14.622], [9.408, 8.209, 21.175], [5.249, 3.943, 13.867], [4.161, 9.33, 20.88], [9.408, 1.579, 22.64], [7.202, 5.087, 18.478], [2.409, 8.21, 21.174], [1.4, 4.243, 14.796], [0.659, 0.294, 22.267], [1.301, 3.895, 17.021], [4.575, 7.996, 16.051], [2.279, 4.44, 12.931], [5.908, 9.637, 22.705], [3.239, 4.54, 15.591], [9.409, 4.39, 22.698], [9.83, 5.941, 17.664], [6.697, 3.423, 17.732], [7.775, 2.807, 16.245], [0.579, 4.723, 18.636], [5.909, 1.578, 22.638], [7.659, 4.078, 20.881], [5.905, 6.829, 22.646], [0.733, 9.113, 18.283], [3.393, 1.762, 16.993], [4.521, 6.923, 17.823], [7.441, 1.35, 12.642], [1.212, 2.334, 14.355], [10.47, 8.447, 16.396], [3.387, 3.757, 17.553], [6.063, 9.054, 15.355], [4.399, 3.878, 11.839], [8.633, 9.179, 14.52]]}, "structure_after_r2SCAN": {"cell_angstrom": [10.5, 10.5, 28.0], "elements": "Si Si O O O Si O Si Si O O Si O O Si O O O O O O Si O O Si Si Si Si O O O Si O O O O Si O Si O O O O O Si O O O Si O O Si O Si O O Si O O O Si O Si O O O O O Si O Si O Hf O Hf O O O O O O O O O Hf Hf Hf Hf O O O O O O O Hf Hf Hf O O O O O Hf Hf O O O O Hf O Hf O O O Hf O Hf Hf O Hf O O Hf O O O O Hf Hf Hf O Hf O O O O O Hf O Hf O O O Sc O O Nd O O Sc O Nd O", "tags": "1101001110111000010010110100001001100010000000110111110001011111001110111111111111212121212221121122212222212222121221221212122121211121211112221111111111", "positions_angstrom": [[9.264, 6.547, 12.134], [5.786, 7.576, 9.611], [6.332, 1.3, 5.295], [0.425, 6.615, 12.054], [5.314, 8.679, 8.502], [4.929, 1.329, 6.148], [3.594, 1.733, 11.9], [8.027, 3.953, 10.677], [3.007, 0.472, 16.055], [9.841, 3.925, 7.022], [5.225, 6.465, 14.988], [7.638, 9.008, 15.56], [0.51, 4.35, 11.278], [1.359, 10.039, 5.541], [8.41, 9.022, 7.489], [3.289, 8.158, 5.722], [5.456, 6.79, 6.518], [9.093, 2.758, 11.053], [3.045, 9.826, 7.734], [9.927, 9.384, 7.06], [4.609, 6.547, 10.1], [8.284, 3.799, 7.483], [0.893, 1.667, 11.396], [9.072, 1.605, 14.284], [10.483, 0.13, 6.186], [3.533, 6.886, 18.826], [7.74, 1.018, 6.069], [6.879, 6.454, 7.212], [4.402, 2.863, 6.228], [0.426, 1.409, 7.056], [1.437, 0.138, 16.503], [3.821, 6.833, 6.501], [3.861, 0.31, 5.458], [3.002, 9.749, 12.218], [8.913, 6.577, 13.707], [8.003, 7.577, 6.884], [0.567, 2.962, 7.448], [3.082, 6.84, 7.979], [0.213, 2.903, 10.661], [7.867, 2.301, 7.056], [8.279, 9.181, 9.081], [9.19, 0.723, 5.315], [6.716, 6.516, 8.832], [3.444, 5.372, 5.874], [4.472, 10.071, 8.508], [1.948, 3.514, 6.874], [5.382, 4.247, 16.418], [4.274, 10.507, 10.029], [2.856, 9.693, 6.104], [3.998, 9.983, 16.938], [6.63, 3.376, 11.25], [3.489, 5.828, 9.16], [8.45, 5.347, 11.379], [9.268, 2.752, 15.448], [8.104, 3.951, 9.075], [0.556, 2.949, 9.066], [3.469, 4.04, 6.824], [8.979, 7.882, 11.302], [7.447, 10.14, 6.851], [8.169, 10.114, 16.66], [4.845, 4.92, 15.004], [5.63, 0.191, 12.37], [1.662, 5.522, 11.707], [2.772, 6.782, 12.155], [3.98, 4.497, 8.329], [5.157, 0.792, 7.682], [2.487, 5.215, 10.244], [6.506, 8.331, 10.816], [4.238, 0.21, 11.642], [7.414, 4.981, 6.788], [8.022, 8.995, 10.671], [8.303, 10.391, 11.331], [7.954, 7.013, 18.286], [9.856, 4.244, 15.101], [10.14, 10.442, 15.258], [3.046, 8.305, 14.863], [7.874, 7.522, 16.296], [2.701, 5.525, 18.678], [9.364, 8.39, 18.942], [1.05, 6.414, 14.656], [5.121, 2.998, 18.677], [2.26, 3.051, 18.98], [2.466, 9.794, 22.548], [6.651, 8.497, 18.758], [2.464, 3.11, 21.022], [1.904, 1.076, 13.002], [5.963, 8.358, 21.028], [7.885, 10.216, 18.628], [4.214, 6.955, 20.542], [2.477, 8.106, 18.933], [9.465, 9.79, 22.553], [7.713, 9.477, 20.735], [2.463, 1.734, 22.495], [9.914, 0.302, 18.618], [10.159, 1.826, 16.456], [4.216, 0.444, 22.12], [2.022, 8.176, 13.243], [9.819, 6.742, 15.481], [2.464, 6.984, 22.498], [0.714, 9.477, 20.732], [0.717, 6.956, 20.541], [9.886, 3.291, 18.867], [0.714, 4.227, 20.73], [5.964, 3.11, 21.023], [7.715, 0.443, 22.121], [2.462, 4.542, 22.549], [7.712, 6.957, 20.542], [2.228, 0.322, 18.855], [4.213, 1.706, 20.539], [7.714, 5.694, 22.121], [0.716, 1.705, 20.537], [9.464, 3.109, 21.022], [0.784, 9.95, 13.684], [5.965, 4.538, 22.552], [6.196, 0.688, 18.474], [4.214, 5.694, 22.123], [7.715, 1.705, 20.538], [4.2, 0.977, 18.553], [0.715, 5.693, 22.12], [9.464, 6.98, 22.495], [0.79, 1.718, 18.227], [4.214, 4.228, 20.734], [3.279, 0.648, 14.53], [9.464, 8.359, 21.026], [5.251, 4.069, 13.73], [4.217, 9.48, 20.731], [9.464, 1.729, 22.491], [7.211, 5.217, 18.329], [2.465, 8.36, 21.025], [1.439, 4.323, 14.695], [0.715, 0.444, 22.118], [1.348, 4.014, 16.893], [4.642, 8.127, 15.908], [2.349, 4.499, 12.863], [5.964, 9.788, 22.557], [3.278, 4.699, 15.48], [9.465, 4.54, 22.55], [9.851, 6.053, 17.564], [6.723, 3.534, 17.601], [7.825, 2.924, 16.146], [0.634, 4.845, 18.5], [5.965, 1.728, 22.49], [7.715, 4.228, 20.732], [5.961, 6.979, 22.498], [0.775, 9.231, 18.134], [3.394, 1.886, 16.885], [4.598, 7.062, 17.689], [7.481, 1.411, 12.545], [1.256, 2.398, 14.295], [10.512, 8.547, 16.299], [3.45, 3.896, 17.413], [6.111, 9.205, 15.202], [4.395, 3.895, 11.73], [8.708, 9.251, 14.397]]}, "notes_on_the_results": {"known_limit": "Where our DFT code holds a lanthanide's 4f shell in the core, it uses pslibrary's PAW files with an added f projector. That projector was set by agreement with VASP, so a repeat in VASP isn't wholly independent. "}, "run_times": ["melt and quench of 2 cells with the learned potential PET-MAD, 64 runs (154 atoms): 2,997 to 4,966 s each on 4 vCPUs (AMD EPYC, Intel Xeon).", "r²SCAN relaxation in our DFT code, 128 runs (154 atoms): 98 to 805 s each on 16 vCPUs (AMD EPYC, Intel Xeon).", "HSE06 single point in our DFT code, 4 runs (154 atoms): 372 to 585 s each on 16 vCPUs (AMD EPYC)."]}